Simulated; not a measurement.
{"film": "amorphous In–Ga–Zn oxide (In:Ga:Zn = 1:3:2)", "defect": "one added H", "method": "Plane-wave PAW DFT in VASP 6.6.1, with the potentials In_d, Ga_d_GW, Zn, O and H, at 450 eV, in a periodic amorphous cell of about 72 metal atoms, made self-consistent at the one k-point (¼, ¼, ¼). Each run begins with a rough one in PBEsol, which in a charged cell gives a BRMIX warning, as it starts from neutral atoms. Every run is a single point at a structure that r²SCAN relaxed in our DFT code, in a cell that a learned potential had quenched. A defect's structure is a minimum from a search about one site. It needn't be the lowest there, nor its charge the stable one. The cell has one defect for about 100 O, and a uniform background cancels any charge. Its O are matched to the perfect film's by the least movement, which also names any vacant site, and a distance from the defect is from the nearest of that site and its H. r²SCAN and LAK are meta-GGAs, and HSE06 is a screened hybrid. A shift is a core electron's binding energy, as XPS sees it, less its element's mean in the perfect cell. An initial-state shift has no hole, and is that of the depth of r²SCAN's 1s level, for the metals too. A shift with the hole comes from the cost in total energy of taking an electron from one atom's O 1s, In 3d, Ga 2p or Zn 2p shell and out of the cell, while the valence electrons relax, without spin, and the atoms and the other core electrons are held. That cost less the 1s level's depth is set against its mean over eight O, or two atoms of that metal, drawn at random from the perfect cell, and the difference is added to the initial-state shift. A defect's cell is aligned with the perfect one on the levels of the half of the atoms that lie furthest from the defect. The atoms described are any hydroxyl's O, the nearest metal to any H on metal and, where electrons are trapped, the nearby metal or pair of metals whose spheres gain most s electrons in r²SCAN. Beside an H, those must also match the metals that hold the electrons in our DFT code. If that leaves no O or no metal, the most changed one is added, which is that within 4 Å whose 1s level the defect moves most, up or down. In, Ga and Zn count as bonded to O within 2.65, 2.35 and 2.5 Å, and to H within 2.45, 2.2 and 2.25, and H to O within 1.3.", "film's_making": "The film is modelled by 8 cubic, periodic and stoichiometric cells of 168 atoms, with no surface and no hydrogen of their own. A learned potential cooled each from a melt, at 10 K/ps from 1,900 to 700 K, at no pressure. r²SCAN relaxed the cells to zero pressure, though a cube keeps a shear stress of about 1 GPa, and aged them: it put a vacancy (neutral, and +2) or a proton at each O, or a hydride beside each metal atom, relaxed, undid that and relaxed again, and kept any form that was over 0.04 eV lower with no O–O or metal–metal bond. A wider search can still find lower ones. A sputtered or ALD film isn't made so, and its structure may differ.", "known_errors": "An initial-state shift can have the wrong sign beside a defect: in our first 450 or so defects, r²SCAN's hole added 0.4 to 1.0 eV at a hydroxyl, and took 0.3 to 1.0 eV from a metal with trapped electrons, 0.2 ± 0.1 from a hydride's metal and 0.1 ± 0.2 from an O beside a vacancy. Beside a charged defect that was alone, with no free carriers, the shifts would be roughly 0.2 eV higher for each positive charge and lower for each negative one, which can be 100% of them, and that isn't added. The few drawn atoms leave the zero of the shifts with a hole unsure by about 0.04 eV, or 8% of a shift of 0.5 eV. In five defects' cells, a cutoff of 600 eV or four k-points moved r²SCAN's shifts by at most 0.01 eV, or 2% of their mean size. Between gases, such shifts were within about 5% of those of PySCF with all electrons, though each metal had only two or three gases. No larger cell was tried, and no second code has repeated a film.", "lab_check": "Against hydroxyls' measured O 1s shifts in eight crystalline hydroxides and oxyhydroxides, r²SCAN's were 14% (0.16 eV) off on average, mostly too small, which passes our bar of 25%. LAK's and HSE06's were 12% off. In amorphous InGaZnO₄, ZnGa₂O₄ and ZnAl₂O₄, seven separations of O 1s from a metal's line, less the same in that metal's own oxide, were 92% (0.23 eV) off in r²SCAN, which misses that bar, though the sources themselves scatter by 0.1 to 0.3 eV. The shifts of metal–metal bonds in GaSe and InSe had the right sign and were 33% too small, but are too few for a test. No shift at a vacancy or a hydride was checked.", "series": "XPS shifts: added H atoms in amorphous In–Ga–Zn oxide (In:Ga:Zn = 1:3:2)", "cell": {"name": "cell 2, site 112", "atoms_with_no_defect": "In12 Ga36 Zn24 O96", "side_Å": 12.81, "film's_density_g/cm³": 5.48}, "charge": "−1", "hydrogen_is": "H on metal", "atoms_within_4_Å_of_the_defect_or_described_below,_by_their_numbers_in_this_cell,_xyz_in_Å": "H 168: 0.00 0.00 0.00; Zn 70: 0.23 -1.37 0.84; Ga 46: -0.55 1.62 0.57; O 116: -0.18 0.86 2.36; O 159: 0.95 2.32 -0.20; O 112: -1.93 1.51 -0.82; O 105: -1.99 -1.60 -0.90; O 144: 0.69 -2.58 -0.85; Zn 68: -0.28 -1.71 -2.25; Zn 55: 2.56 1.26 -0.06; Ga 45: -2.36 -0.06 -1.76; O 139: -1.22 -1.86 2.11; O 87: 2.03 -1.95 1.47; O 113: 3.00 -0.37 -1.03; O 104: -1.01 -0.12 -3.07; Ga 14: 1.57 0.94 2.98; O 95: -3.05 0.01 1.75; Ga 23: -1.71 -0.10 3.10; In 8: -2.97 -1.89 0.87; O 131: 3.02 0.95 1.80; O 108: -1.31 3.07 1.45; O 130: 1.62 1.16 -3.12; Ga 25: 3.15 -1.97 -0.05; Zn 49: 1.38 2.81 -2.02", "about_this_form": ["This form came from a search for H on metal, which usually isn't the lowest at this charge: in r²SCAN a hydroxyl beside a metal–metal bond is often lower."], "atoms": [{"line": "O 1s of atom 105", "is": "the most changed O within 4 Å", "neighbours_(and_how_many_O_each_metal_has)": "Ga at 1.80 Å (4 O), In at 2.05 Å (5 O), Zn at 2.18 Å (5 O)", "from_the_defect_Å": 2.7, "in_the_perfect_film": "Ga at 1.85 Å (4 O), Zn at 2.10 Å (4 O), In at 2.11 Å (5 O)", "moved_from_there_Å": 0.76, "initial-state_shift_in_r²SCAN_eV": -0.68, "of_which_the_change_from_the_perfect_film_eV": -0.81, "shift_with_the_hole_eV": {"r²SCAN": -0.72, "LAK": -0.7, "HSE06": -0.73}}, {"line": "Zn 2p of atom 70", "is": "the nearest metal to an H on metal", "neighbours": "O at 1.98, 1.99 and 2.13 Å; H at 1.63 Å; nearest metal Ga at 2.97 Å", "from_the_defect_Å": 1.63, "in_the_perfect_film": "O at 1.98, 2.05, 2.10 and 2.12 Å; nearest metal Ga at 2.95 Å", "moved_from_there_Å": 0.33, "initial-state_shift_in_r²SCAN_eV": 0.43, "of_which_the_change_from_the_perfect_film_eV": -0.11, "shift_with_the_hole_eV": {"r²SCAN": 0.0, "LAK": -0.01, "HSE06": -0.01}}], "other_atoms_within_4_Å": {"columns": "the atom (and its neighbours), its distance from the defect in Å, its initial-state shift in r²SCAN, and the change in that from the perfect film, in eV", "rows": ["Ga 46 (4 O and 1 H, was 4 O) 1.80 -0.23 -0.08", "O 116 (Ga3, was Ga3Zn) 2.51 0.20 -0.64", "O 159 (GaZn2) 2.52 -0.78 -0.14", "O 112 (Ga3) 2.58 0.31 -0.20", "O 144 (InGaZn2, was InGaZn) 2.80 -0.06 0.06", "Zn 68 (5 O, was 4 O) 2.84 -0.23 -0.17", "Zn 55 (4 O) 2.85 -0.07 0.18", "Ga 45 (4 O) 2.94 -0.27 -0.33", "O 139 (InGaZn2) 3.06 -0.27 -0.20", "O 87 (Ga2Zn2) 3.18 0.15 0.10", "O 113 (Ga2Zn) 3.20 0.12 0.16", "O 104 (Ga2Zn) 3.23 -0.12 -0.07", "Ga 14 (4 O) 3.50 0.11 -0.10", "O 95 (InGaZn) 3.51 -0.28 0.00", "Ga 23 (5 O) 3.54 -0.38 -0.31", "In 8 (5 O) 3.63 -0.24 -0.36", "O 131 (InGaZn2) 3.64 0.02 0.16", "O 108 (Ga2Zn) 3.65 -0.58 -0.42", "O 130 (Ga2Zn) 3.71 -0.26 0.20", "Ga 25 (4 O) 3.72 0.15 0.07", "Zn 49 (5 O) 3.72 -0.05 0.10"]}, "initial-state_shifts_in_r²SCAN_of_the_cell's_96_O": {"mean_change_from_the_perfect_film_of_the_13_within_4_Å_eV": -0.14, "greatest_eV": {"here": 1.19, "at_the_same_sites_in_the_perfect_film": 1.16}, "number_over_+0.8_eV": {"here": 1, "at_the_same_sites_in_the_perfect_film": 2}}, "rough_addition_to_the_shifts_beside_the_defect_if_it_were_alone,_with_no_background_or_free_carriers,_as_a_point_charge_in_the_film's_calculated_static_permittivity_eV": -0.23, "mean_seconds_for_one_hole_on_16_vCPUs,_with_the_last_two_starting_from_r²SCAN's_orbitals": {"the start in PBEsol": 287, "r²SCAN": 524, "LAK": 532, "HSE06": 2913}, "run_times": ["r²SCAN ground state, with core levels and field gradients, in VASP, 2 runs (168 to 169 atoms): 660 to 921 s each on 16 vCPUs (AMD EPYC, Intel Xeon).", "single points with a core hole in r²SCAN, then LAK, then HSE06, in VASP, 2 runs (169 atoms): 3,901 to 4,614 s each on 16 vCPUs (AMD EPYC, Intel Xeon).", "LAK ground state, with core levels and field gradients, in VASP (169 atoms): 758 s on 16 vCPUs (AMD EPYC).", "HSE06 ground state, with core levels and field gradients, in VASP (169 atoms): 3,505 s on 16 vCPUs (AMD EPYC)."]}